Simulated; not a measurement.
{"formula": "KAgPuBr6", "space_group": "P-31c", "property": "Bader charges", "method": {"name": "r²SCAN+U (U = 1 eV on Pu), with Bader's analysis of the density", "program": "our DFT code", "known_error": "In our tests on over 100 crystals, our DFT code's and VASP's mean charges of an element differed by 0.01 e in the median, and by about 0.3 e at most, in perchlorates, where our DFT code's match a calculation with all the electrons."}, "notes": ["A Bader charge is not an oxidation state: in a salt it's usually smaller, and in an alloy it also counts how the atoms share the space.", "Our own script averages the atoms' charges, and gives any maximum of the density on a bond between two like atoms of a non-metal or metalloid to those atoms.", "The values leave out spin–orbit coupling.", "The remaining notes are on the crystal's structure and ground state.", "An order of f orbitals can distort a crystal far more here than it really does.", "The ground state's two gaps alone don't show whether spin–orbit coupling has inverted the bands.", "r²SCAN+U can choose the wrong magnetic order, or give one to a crystal that really has none."], "caution": "The crystal's structure or ground state is in some doubt; see the notes after the results.", "structure": {"cell": {"a": 7.247, "c": 14.38}, "sites": [["K", "2b", 0, 0, 0], ["Ag", "2c", "1/3", "2/3", 0.25], ["Pu", "2d", "2/3", "1/3", 0.25], ["Br", "12i", 0.0106, 0.3661, 0.6379]], "relaxed_in": "r²SCAN+U (U = 1 eV on Pu)", "starting_structure": "a calculated one from the Alexandria database"}, "values": {"mean_charges_e": {"K": 0.87, "Ag": 0.56, "Pu": 2.13, "Br": -0.59}, "mean_basin_volumes_Å3": {"K": 23.0, "Ag": 20.3, "Pu": 19.4, "Br": 41.7}}, "ground_state": {"method": "r²SCAN+U", "program": "our DFT code", "energy_above_hull_meV_per_atom": 21, "magnetic_order": "ferromagnetic", "kind_of_order_is_decided_in_this_method": false}, "notes_on_the_results": {"notes": ["The basins leave out 4% of the cell, where the density is under 0.001 electrons per bohr³.", "The remaining notes are on the crystal's structure and ground state.", "The ground state's moments on plutonium are the spins alone, without the orbital moments that spin–orbit coupling brings. The real moments on plutonium, and their order, may be quite different, or they may vanish.", "The magnetic order is undecided, since the lowest states are too close to rank with confidence. The spins lie 7.2 Å or more apart and hardly couple, so they would be paramagnetic at all but the lowest temperatures.", "An order of the f orbitals strains the crystal by up to 1.1% and shifts atoms by up to 0.06 Å, which is averaged out in the structure that is given."]}, "run_times": {"this_property": ["Our DFT code, r²SCAN+U single point with Bader charges (18 atoms, 60 k-points, spin-polarised): 35 s on 16 vCPUs (AMD EPYC)."]}}